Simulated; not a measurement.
{"formula": "LaMg3As3", "space_group": "P6_3/mmc", "property": "large polarons", "method": {"name": "r²SCAN+rVV10, by Fröhlich's model and Feynman's solution of it, from the band masses, the Born charges and the vibrations at Γ, with the response to a field in r²SCAN", "program": "dft", "known_error": "In our tests on six simple semiconductors and halides, the electrons' coupling lay within 20% of the value that follows from measurements in five (listed by Devreese, arXiv:cond-mat/0004497) and was half of it in CuCl (whose measured phonon we took from memory), and holes, edges of d or f bands and compounds of Pb, Bi or Po weren't tested."}, "caution": "Some of these results are doubtful; see the notes after them.", "structure": {"cell": {"a": 4.36, "c": 21.48}, "sites": [["La", "2a", 0, 0, 0], ["Mg", "2c", "1/3", "2/3", 0.25], ["Mg", "4f", "1/3", "2/3", 0.6314], ["As", "2d", "1/3", "2/3", 0.75], ["As", "4f", "1/3", "2/3", 0.083]], "relaxed_in": "r²SCAN+rVV10", "starting_structure": "a calculated one, made by putting other elements into a structure from the Materials Project or the Crystallography Open Database and relaxing it with the learned potential PET-OMat"}, "values": {"electron_frohlich_coupling": null, "electron_polaron_binding_meV": null, "electron_polaron_mass_m_e": null, "hole_frohlich_coupling": null, "hole_polaron_binding_meV": null, "hole_polaron_mass_m_e": null, "mean_longitudinal_polar_phonon_meV": null}, "ground_state": {"method": "r²SCAN+rVV10", "program": "dft", "energy_above_hull_meV_per_atom": 19, "magnetic_order": "none"}, "notes_on_the_results": {"notes": ["A vibration at Γ is imaginary, at 44i cm⁻¹, so the crystal would distort. That vibration's kinetic energy is 86% Mg and 14% As. The model can't be solved with that vibration. ε∞, which doesn't depend on the vibrations, is 8.85.", "The remaining notes are on the crystal's structure and ground state.", "At its size, the gap in r²SCAN+rVV10 is typically 20 to 40% too narrow, by our tests, and can be under half the real one."]}, "run_times": {"this_property": ["r²SCAN+rVV10 finite-difference Γ-point phonons with their ground state (14 atoms, 72 k-points): 1.8 min on 16 vCPUs (Intel Xeon).", "r²SCAN DFPT permittivity and Born charges with their ground state (14 atoms, 72 k-points, 200-point k-mesh for the density and further k-points of its own for the field's response): 7.1 min on 4 vCPUs (Intel Xeon).", "r²SCAN+rVV10 single point with band energies, 2 runs (14 atoms, 54 k-points): 10 s (bands at 42 k-points) and 13 s (bands at 49 k-points) on 16 vCPUs (Intel Xeon).", "Together these used 64 vCPU-minutes."]}}